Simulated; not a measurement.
{"formula": "TiNi4P2", "space_group": "P4_2/mnm", "property": "plasma frequency and Fermi velocity", "method": {"name": "r²SCAN", "program": "The DFT code and BoltzTraP2 26.3.1", "known_error": "In our tests on 28 metals, its plasma frequencies missed the measured ones by 13% in the median and were mostly too high, most of all in the magnets Fe and FeSn, at 1.7 and 2.6 times the measured."}, "notes": ["BoltzTraP2 interpolated the bands from 324 irreducible k-points. The sums over the Fermi surface are at 300 K, without spin–orbit coupling. The plasma frequency is Drude's, unscreened. All electrons are taken to have one mean free path λ, which isn't calculated. Correlations that make electrons heavier are left out.", "These are the figures of the magnetic order that is given, and can change much with that order."], "caution": "The crystal's structure or ground state is in some doubt; see the notes after the results.", "values": {"plasma_frequency_eV": 3.03, "rms_fermi_velocity_1e5_m_per_s": 2.41, "resistivity_times_mean_free_path_1e-16_ohm_m2": 14.1, "lowest_plasma_frequency_eV": 2.82, "highest_plasma_frequency_eV": 3.41, "resistivity_times_mean_free_path_along_best_axis_1e-16_ohm_m2": 11.3, "resistivity_times_mean_free_path_along_worst_axis_1e-16_ohm_m2": 16.1, "spin_polarisation_of_current_percent": 4}, "structure": {"cell": {"a": 6.785, "c": 3.506}, "sites": [["Ti", "2a", 0, 0, 0], ["Ni", "8i", 0.1694, 0.581, 0], ["P", "4f", 0.2778, 0.2778, 0]], "relaxed_in": "r²SCAN", "starting_structure": "a calculated one, made by putting other elements into a structure from the Materials Project or the Crystallography Open Database and relaxing it with the learned potential PET-OMat"}, "ground_state": {"method": "r²SCAN", "program": "dft", "energy_above_hull_meV_per_atom": 15, "magnetic_order": "ferromagnetic"}, "notes_on_the_results": {"notes": ["The plasma frequency is 2.82 eV in the ab plane and 3.41 along c, with a root mean square of 3.03.", "The resistivity times λ is 16.1 × 10⁻¹⁶ Ω m² in the ab plane and 11.3 along c, with a harmonic mean of 14.1.", "The mean plasma frequency is 2.18 eV for the majority spin and 2.10 eV for the minority spin, which add in squares. In these sums the two spins have 0.35 and 0.35 states per eV and atom, with root-mean-square velocities of 2.45 and 2.36 × 10⁵ m/s. With one relaxation time, the current's spin polarisation is 4%, in favour of the majority spin.", "The remaining notes are on the crystal's structure and ground state.", "DFT often gives a metal weak moments that the real one lacks, so this one's may not be real."]}, "run_times": {"this_property": ["r²SCAN single point with band energies, 5 runs (14 atoms, 576 k-points, spin-polarised): from 20 s (bands at 60 k-points) to 35 s (bands at 320 k-points) on 16 vCPUs (AMD EPYC), summing to 2.4 min.", "BoltzTraP2, band interpolation and Boltzmann transport, 3 runs (14 atoms): from 5 s (18 bands, 60 irreducible k-points) to 8 s (17 bands, 324 irreducible k-points) on 4 vCPUs (AMD EPYC), summing to 18 s.", "Together these used 40 vCPU-minutes."]}}